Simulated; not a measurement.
{"formula": "Cu2ZnSiSe2S2", "space_group": "C2", "property": "phonon spectrum", "method": {"name": "harmonic phonons by finite displacements in r²SCAN", "program": "The DFT code for the forces and phonopy 4.13 for the dynamical matrices, with our own scripts for the force constants, their interpolation and the sums", "known_error": "In our tests of r²SCAN on insulators without moments, the highest optical frequency at Γ, without any longitudinal shift, was typically 1.3% from the measured one (91 crystals) and the entropy at 298 K 1.2% (62), with nine in ten within about 6 and 4%, but one soft polar mode was 30% too low. Those tests had phonopy's usual interpolation, and not this one, which hasn't been tested against measurement. It's least sure for the softest sound waves, which it can make too stiff or too soft, and so for the displacements, above all in layers, chains or molecules."}, "notes": ["The force constants are from frozen waves at 6 distinct wavevectors, on a superlattice that is at least 10 Å across.", "The LO–TO splitting is from Born charges and ε∞ found by perturbation theory with r²SCAN.", "The optical frequencies at Γ are without the shift of the longitudinal modes.", "The sums over the modes are given whether or not the crystal survives to each temperature, and leave out anharmonicity and thermal expansion.", "An instability between the calculated wavevectors could be missed, as could a weak one to a uniform strain.", "The Debye temperature is that of a Debye spectrum with the same mean frequency, and can lie far from the usual one, which rests on the sound waves.", "Wavevectors q are in the reciprocal axes of the conventional cell.", "The remaining notes are on the crystal's structure and ground state.", "r²SCAN puts Cu's and Ag's filled d levels too high, so such a compound's gap is typically 0.6 to 1.1 eV too narrow, and can close."], "structure": {"cell": {"a": 12.006, "b": 5.363, "c": 5.373, "beta": 116.04}, "sites": [["Cu", "4c", 0.2502, 0, 0.2811], ["Zn", "2a", 0, 0.4911, 0], ["Si", "2b", 0, 0.0148, 0.5], ["Se", "4c", 0.1277, 0.7682, 0.8631], ["S", "4c", 0.1204, 0.2381, 0.3859]], "relaxed_in": "r²SCAN", "starting_structure": "a calculated one from the Open Quantum Materials Database"}, "values": {"has_imaginary_modes": false, "highest_frequency_cm-1": 501, "optical_frequencies_at_gamma_cm-1": [73, 74, 86, 108, 110, 115, 154, 173, 184, 198, 198, 202, 230, 277, 280, 297, 301, 310, 403, 437, 479], "highest_longitudinal_frequency_at_gamma_cm-1": 501, "frequencies_at_zone_boundary_cm-1": {"q = (1/2, 1/2, 1/2)": [56, 63, 65, 69, 72, 84, 98, 102, 146, 154, 168, 188, 198, 198, 204, 216, 281, 287, 294, 300, 313, 413, 451, 489], "q = (1, 0, 0)": [62, 63, 66, 71, 77, 97, 97, 98, 126, 146, 177, 186, 196, 201, 202, 222, 286, 287, 292, 296, 303, 414, 445, 496], "q = (1/2, 1/2, 0)": [63, 66, 72, 74, 88, 100, 110, 116, 137, 152, 157, 186, 193, 195, 203, 223, 281, 286, 293, 299, 310, 403, 458, 479], "q = (0, 0, 1/2)": [63, 65, 73, 77, 86, 104, 111, 112, 136, 146, 170, 173, 195, 198, 200, 228, 283, 285, 292, 296, 310, 419, 447, 476], "q = (1, 0, 1/2)": [63, 64, 66, 80, 92, 96, 110, 112, 145, 149, 169, 173, 189, 200, 205, 222, 284, 288, 290, 302, 303, 404, 450, 487]}, "dispersion_cm-1": {"(ζ, 0, 0)": {"ζ = 0": [0, 0, 0, 73, 74, 86, 108, 110, 116, 156, 173, 184, 198, 198, 202, 231, 277, 280, 300, 301, 310, 409, 437, 494], "ζ = 1/4*": [23, 23, 37, 73, 74, 84, 106, 108, 115, 157, 174, 185, 197, 199, 202, 229, 278, 282, 299, 300, 310, 409, 439, 494], "ζ = 1/2*": [42, 43, 67, 72, 75, 81, 103, 104, 114, 155, 176, 186, 196, 200, 202, 226, 280, 285, 296, 298, 307, 411, 441, 495], "ζ = 3/4*": [56, 57, 68, 72, 77, 92, 100, 100, 118, 151, 177, 186, 196, 201, 202, 223, 283, 289, 292, 297, 305, 413, 444, 496], "ζ = 1": [62, 63, 66, 71, 77, 97, 97, 98, 126, 146, 177, 186, 196, 201, 202, 222, 286, 287, 292, 296, 303, 414, 445, 496]}, "(0, ζ, 0)": {"ζ = 0": [0, 0, 0, 74, 74, 87, 107, 110, 115, 154, 180, 184, 198, 202, 205, 230, 277, 282, 297, 301, 315, 403, 461, 479], "ζ = 1/4*": [44, 45, 67, 75, 81, 88, 104, 109, 119, 154, 173, 185, 197, 198, 205, 226, 280, 283, 296, 301, 313, 403, 462, 476], "ζ = 1/2*": [60, 67, 72, 74, 89, 102, 108, 117, 133, 153, 158, 186, 194, 195, 203, 222, 282, 285, 294, 299, 309, 403, 460, 477], "ζ = 3/4*": [59, 66, 71, 77, 80, 100, 100, 106, 132, 149, 172, 187, 195, 198, 201, 221, 284, 287, 293, 296, 305, 411, 452, 487], "ζ = 1": [62, 63, 66, 71, 77, 97, 97, 98, 126, 146, 177, 186, 196, 201, 202, 222, 286, 287, 292, 296, 303, 414, 445, 496]}, "(0, 0, ζ)": {"ζ = 0": [0, 0, 0, 73, 75, 86, 108, 110, 115, 157, 173, 189, 198, 200, 202, 231, 280, 280, 301, 301, 310, 426, 437, 480], "ζ = 1/8*": [23, 28, 42, 74, 76, 85, 106, 108, 117, 157, 173, 189, 193, 201, 204, 230, 279, 284, 299, 300, 310, 425, 439, 479], "ζ = 1/4*": [42, 49, 73, 77, 81, 86, 105, 108, 117, 156, 173, 184, 191, 201, 204, 228, 281, 287, 295, 297, 310, 423, 443, 478], "ζ = 3/8*": [56, 62, 75, 77, 85, 102, 107, 115, 120, 153, 171, 176, 193, 200, 202, 228, 283, 286, 293, 295, 310, 420, 446, 477], "ζ = 1/2": [63, 65, 73, 77, 86, 104, 111, 112, 136, 146, 170, 173, 195, 198, 200, 228, 283, 285, 292, 296, 310, 419, 447, 476]}}, "density_of_states": {"bin_width_cm-1": 40, "percent_of_modes": [1, 17, 16, 8, 15, 10, 0, 20, 0, 0, 4, 5, 3]}, "mean_frequency_cm-1": 205, "mean_frequency_by_element_cm-1": {"Cu": 121, "Zn": 139, "Si": 362, "Se": 166, "S": 282}, "debye_temperature_of_the_mean_frequency_K": 393, "widest_gap_cm-1": 87, "branch_groups": [{"branches": 15, "range_cm-1": [0, 207], "kinetic_energy_percent": {"Cu": 37, "Se": 35, "Zn": 18}}, {"branches": 1, "range_cm-1": [214, 232], "kinetic_energy_percent": {"S": 34, "Se": 27, "Si": 17, "Cu": 13}}, {"branches": 5, "range_cm-1": [277, 315], "kinetic_energy_percent": {"S": 77}}, {"branches": 1, "range_cm-1": [402, 426], "kinetic_energy_percent": {"Si": 82, "Se": 13}}, {"branches": 1, "range_cm-1": [437, 462], "kinetic_energy_percent": {"Si": 61, "S": 37}}, {"branches": 1, "range_cm-1": [476, 501], "kinetic_energy_percent": {"Si": 61, "S": 38}}], "zero_point_energy_meV_per_atom": 38.1, "vibrational_free_energy_meV_per_atom": {"50 K": 38, "100 K": 34, "200 K": 16, "298 K": -12, "600 K": -138, "1000 K": -365}, "vibrational_entropy_J_per_K_mol_atoms": {"50 K": 3.7, "100 K": 10.8, "200 K": 22.7, "298 K": 31.3, "600 K": 47.8, "1000 K": 60.4}, "isochoric_heat_capacity_J_per_K_mol_atoms": {"50 K": 6.9, "100 K": 13.9, "200 K": 20.3, "298 K": 22.5, "600 K": 24.3, "1000 K": 24.7}, "isochoric_specific_heat_at_298_K_J_per_g_K": 0.407, "mean_on_site_force_constant_N_per_m": {"Cu": 69, "Zn": 93, "Si": 245, "Se": 156, "S": 169}, "rms_displacement_along_one_axis_at_298_K_Å": {"Cu": 0.122, "Zn": 0.108, "Si": 0.083, "Se": 0.09, "S": 0.09}, "rms_displacement_along_one_axis_at_0_K_Å": {"Cu": 0.052, "Zn": 0.049, "Si": 0.048, "Se": 0.041, "S": 0.049}, "rms_displacement_by_axis_at_298_K_Å": {"Cu": {"a": 0.118, "b": 0.123, "c": 0.123}, "Zn": {"a": 0.111, "b": 0.107, "c": 0.106}, "Si": {"a": 0.083, "b": 0.084, "c": 0.084}, "Se": {"a": 0.092, "b": 0.091, "c": 0.091}, "S": {"a": 0.087, "b": 0.091, "c": 0.091}}}, "ground_state": {"method": "r²SCAN", "program": "dft", "energy_above_hull_meV_per_atom": 10, "magnetic_order": "none"}, "notes_on_the_results": {"notes": ["For the interpolation, each force constant, apart from the dipoles' part, which is summed by Ewald's method, is shared among its pair's periodic images, with weights that fall as the seventh power of their distance, and the shares are then adjusted to meet Born and Huang's conditions of rotational invariance and zero stress. That leaves the modes at the superlattice's own wavevectors as they were calculated.", "The zone's boundary is listed only where a wave doubles the cell. The softest mode there has 64% of its kinetic energy on Cu and 28% on Se. Cu moves furthest.", "The dispersion's lines are in the reciprocal axes of the conventional cell, and run from Γ up to the wave that doubles the primitive cell. A point with * is interpolated, which is least sure for the lowest branches, and can make a real mode imaginary, or an imaginary one real. At ζ = 0 the longitudinal modes have their shift for that direction."]}, "run_times": {"this_property": ["r²SCAN single point, 27 runs (8 atoms, 128 k-points): 17 to 33 s each on 4 vCPUs (AMD EPYC), summing to 13 min.", "r²SCAN single point, 87 runs (16 atoms, 64 k-points): 14 to 37 s each on 16 vCPUs (AMD EPYC), summing to 28 min.", "r²SCAN DFPT permittivity and Born charges with their ground state (8 atoms, 128 k-points, further k-points of its own for the field's response): 56 s on 16 vCPUs (AMD EPYC).", "phonopy, phonon spectrum and thermal properties from given force constants (8 atoms): 5 s on 4 vCPUs (AMD EPYC).", "phonopy, phonon spectrum and thermal properties from given force constants (8 atoms): 21 s on 1 vCPU (Intel Xeon).", "phonopy, phonon density of states from given force constants (8 atoms): 9 s on 1 vCPU (Intel Xeon).", "phonopy, phonon dispersion from given force constants (8 atoms): 1 s on 1 vCPU (Intel Xeon).", "Together these used 8.6 vCPU-hours."]}}